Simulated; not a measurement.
{"formula": "Zr4Rh7Ge6", "space_group": "Im-3m", "property": "electric field gradients and quadrupole couplings", "method": {"name": "r²SCAN", "program": "dft", "known_error": "In our tests on 74 crystals, 83 quadrupole couplings of various elements lay typically 10% from the measured ones, and within 25% four times in five, though small ones can be far off."}, "notes": ["The gradients are for atoms at rest. Vzz is the tensor's principal value of largest size. A coupling is the size of eQVzz/h, for the isotope's tabulated quadrupole moment Q (Stone, IAEA, INDC(NDS)-0833, 2021). A site's number counts its element's sites in the structure's order."], "caution": "Some of these results are doubtful; see the notes after them.", "structure": {"cell": {"a": 8.153}, "sites": [["Zr", "8c", 0.25, 0.25, 0.25], ["Rh", "2a", 0, 0, 0], ["Rh", "12d", 0.25, 0, 0.5], ["Ge", "12e", 0.3156, 0, 0]], "relaxed_in": "r²SCAN", "starting_structure": "a calculated one from the Alexandria database"}, "values": {"sites": {"Zr": {"Vzz_1e21_V_per_m2": 16.5, "asymmetry": 0.0, "isotope": "91Zr", "quadrupole_coupling_size_MHz": 70.1, "highest_NQR_line_MHz": 21.0}, "Rh1": {"Vzz_1e21_V_per_m2": 0.0}, "Rh2": {"Vzz_1e21_V_per_m2": 1.11, "asymmetry": 0.0}, "Ge": {"Vzz_1e21_V_per_m2": 3.13, "asymmetry": 0.0, "Vzz_axis": "along ⟨100⟩ (towards a neighbouring Rh)", "isotope": "73Ge", "quadrupole_coupling_size_MHz": 14.8, "highest_NQR_line_MHz": 2.47}}}, "ground_state": {"method": "r²SCAN", "program": "dft", "energy_above_hull_meV_per_atom": 0, "magnetic_order": "none"}, "notes_on_the_results": {"notes": ["Among the atoms of Ge, Vzz lies along 3 different directions.", "By Löwdin's projections, Ge's p orbital along the axis of Vzz holds 0.95 electrons, and the two across it 1.03 each on average. These counts move charge from anions to cations, so they compare only between sites with like neighbours, and to about 0.03 electron. In our tests an imbalance of under 0.2 electron followed the gradient poorly.", "At Zr and Rh2, a coarser mesh of k-points may change the gradient by up to a quarter, or by 0.04 × 10²¹ V/m² where it is small."]}, "run_times": {"this_property": ["r²SCAN single point with electric field gradients (17 atoms, 9×9×9 k-mesh): 11 s on 16 vCPUs (AMD EPYC).", "r²SCAN single point with electric field gradients (17 atoms, 7×7×7 k-mesh): 16 s on 4 vCPUs (AMD EPYC).", "r²SCAN single point (17 atoms, 7×7×7 k-mesh): 25 s on 4 vCPUs (AMD EPYC).", "Together these used 5.7 vCPU-minutes."]}}